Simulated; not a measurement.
{"formula": "(C6H10O4N2)Cl2", "space_group": "P-1", "property": "orbital make-up of the electronic states", "method": {"name": "r²SCAN+rVV10, with Löwdin's projections of the states", "program": "our DFT code", "known_error": "In our tests on 61 crystals, our DFT code and VASP agreed within 0.05 eV on a centre and 1 point on a share nine times in ten, but another choice of orbitals often changes a share by 10 to 60% of itself, and typically moves a centre by 0.1 eV, or by 0.3 for an early metal's d and 0.7 for a metal's p."}, "notes": ["Our DFT code projects the states on free atoms' orbitals, made orthogonal by Löwdin's method, and our own script averages over energy, so counts and shares are approximate.", "A shell's centre is the mean energy of the middle 80% of its filled states, over all its element's atoms, and its marks are the means around their 10% and 90% points. Its count includes its share of the bonds, so a formally empty shell has one too.", "Energies are from the valence-band top, and states are counted down to −12 eV. A shell may have gaps between its marks, so its centre is a mean and needn't be a level. Weight in a distant band can pull a mark far out, and the centre too.", "The shares of the highest filled and the lowest empty state are means over any states that are degenerate with them. Those within 0.3 eV can differ, since a flatter band nearby can outweigh that state.", "The rest of the states lies in shells that aren't named, such as most elements' outer s, or in no orbital, as between the atoms.", "The remaining notes are on the crystal's structure and ground state.", "In a crystal of molecules, the gap in r²SCAN+rVV10 was typically 35 to 45% narrower than by G₀W₀ in our tests."], "caution": "Some of these results are doubtful; see the notes after them.", "structure": {"cell": {"a": 4.535, "b": 6.474, "c": 8.308, "alpha": 97.35, "beta": 105.01, "gamma": 103.97}, "sites": [["C", "2i", 0.0715, 0.1725, 0.1272], ["C", "2i", 0.1745, 0.8456, 0.0192], ["C", "2i", 0.2501, 0.0258, 0.1504], ["H", "2i", -0.0156, 0.4426, 0.2452], ["H", "2i", 0.1459, 0.3027, 0.3804], ["H", "2i", 0.3716, 0.4616, 0.2893], ["H", "2i", 0.4266, 0.0459, 0.6758], ["H", "2i", 0.5108, 0.7186, 0.1207], ["O", "2i", 0.3199, 0.6855, 0.0222], ["O", "2i", 0.4918, 0.077, 0.2977], ["N", "2i", 0.1465, 0.3539, 0.2669], ["Cl", "2i", 0.186, 0.2878, 0.6436]], "relaxed_in": "r²SCAN+rVV10", "starting_structure": "a measured one from the Crystallography Open Database"}, "values": {"filled_shells": {"C 2p": {"electrons_per_atom": 2.3, "centre_eV": -6.04, "lower_mark_eV": -10.6, "upper_mark_eV": -0.7}, "H 1s": {"electrons_per_atom": 0.4, "centre_eV": -8.62, "lower_mark_eV": -10.4, "upper_mark_eV": -4.5}, "O 2p": {"electrons_per_atom": 4.5, "centre_eV": -5.54, "lower_mark_eV": -9.8, "upper_mark_eV": -2.0}, "N 2p": {"electrons_per_atom": 3.8, "centre_eV": -8.91, "lower_mark_eV": -10.7, "upper_mark_eV": -6.1}, "Cl 3p": {"electrons_per_atom": 5.6, "centre_eV": -2.56, "lower_mark_eV": -3.4, "upper_mark_eV": -2.2}}, "shares_within_0.3_eV_of_the_valence_band_top_percent": {"C 2p": 56, "O 2p": 40, "Cl 3p": 1, "the rest": 2}, "shares_within_0.3_eV_of_the_conduction_band_bottom_percent": {"C 2p": 82, "O 2p": 6, "H 1s": 5, "Cl 3p": 1, "the rest": 6}, "shares_of_the_highest_filled_state_percent": {"C 2p": 60, "O 2p": 36, "Cl 3p": 1, "the rest": 2}, "shares_of_the_lowest_empty_state_percent": {"C 2p": 85, "O 2p": 5, "H 1s": 4, "the rest": 6}}, "ground_state": {"method": "r²SCAN+rVV10", "program": "our DFT code", "energy_above_hull_meV_per_atom": 166, "magnetic_order": "none"}, "notes_on_the_results": {"notes": ["What a shell has below the lowest energy that is counted, as in the 2s bands of N, O and F, is left out, so its count can be short. That limit may run through a band here, so the marks and centres of C 2p, H 1s and N 2p may depend on it.", "The remaining notes are on the crystal's structure and ground state.", "Its volume ends 5% smaller than in the measured structure from which it began. The calculation leaves out thermal and zero-point expansion."]}, "run_times": {"this_property": ["Our DFT code, r²SCAN+rVV10 single point with density of states (24 atoms, 96 k-points, 819-point k-mesh for the density of states): 38 s on 16 vCPUs (AMD EPYC)."]}}